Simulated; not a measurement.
{"formula": "Ca2Bi2Se5", "space_group": "P-3m1", "property": "point defect", "of": {"defect": "interstitial Bi"}, "method": {"name": "r²SCAN+rVV10 supercell at one k-point, searched from several starting structures in PBEsol, corrected for its size, and set against HSE06's band edges", "program": "VASP 6.6.1, with our DFT code for the band edges and the permittivity, and pydefect 0.10.1 for the correction"}, "notes": ["Charges from +3 to −1 were calculated, in a supercell of 63 atoms whose images lie 11.0 Å apart. There, at one mean-value k-point, away from Γ, VASP relaxed 21 defect structures with PBEsol, and then, with r²SCAN+rVV10, the best at each charge that the defect held. A relaxation stops, often at its first step in the second functional, once it is predicted to gain under 4 meV more in the first or 8 meV in the second, and that gain is counted. One that runs out of steps may have up to 50 meV left. The size correction (after Kumagai and Oba) uses a static permittivity of 12 to 37 by axis.", "The remaining notes are on the crystal's structure and ground state.", "The ground state's two gaps alone don't show whether spin–orbit coupling has inverted the bands.", "Without spin–orbit coupling, the gap in r²SCAN+rVV10 of a compound of Pb, Bi or Po can be far wider than the real one, as it is in PbTe and Bi₂Te₃.", "With spin–orbit coupling a gap in r²SCAN+rVV10 is usually too narrow, unless the bands are inverted, so it needn't be nearer the real one than the gap without."], "caution": "Some of these results are doubtful; see the notes after them.", "values": {"host_band_gap_eV": 1.44, "stable_charges": [3, -1], "further_charges_may_be_stable": true, "transition_levels": [{"charges": "+3/-1", "above_valence_band_eV": 1.38, "below_conduction_band_eV": 0.06}], "formation_energy_with_fermi_level_at_valence_band_top_eV": {"+3": -1.57, "+1": 1.22, "-1": 3.95}, "formation_energy_with_fermi_level_in_mid_gap_eV": 0.59, "growth_for_these_energies": {"favours_the_defect": "most", "chemical_potentials_from_elements_at_0_K_eV": {"Bi": 0.0}, "in_equilibrium_with": ["the phases into which the crystal would decompose, in its place", "elemental Bi"]}, "opposite_growth": {"chemical_potentials_from_elements_at_0_K_eV": {"Bi": -1.1}, "in_equilibrium_with": ["the phases into which the crystal would decompose, in its place", "elemental Se", "solid Bi₂Se₃ from the Materials Project"], "adds_to_formation_energy_eV": 1.1}}, "structure": {"cell": {"a": 4.163, "c": 16.638}, "sites": [["Ca", "2d", "1/3", "2/3", 0.1027], ["Bi", "2c", 0, 0, 0.3227], ["Se", "1a", 0, 0, 0], ["Se", "2d", "1/3", "2/3", 0.4147], ["Se", "2d", "1/3", "2/3", 0.7955]], "relaxed_in": "r²SCAN+rVV10", "starting_structure": "a calculated one, made by putting other elements into a structure from the Materials Project or the Crystallography Open Database and relaxing it with the learned potential PET-OMat"}, "ground_state": {"method": "r²SCAN+rVV10", "program": "our DFT code", "energy_above_hull_meV_per_atom": 15, "magnetic_order": "none"}, "notes_on_the_results": {"notes": ["Aligned by the mean electrostatic potential, HSE06's valence-band top lies 0.20 eV below r²SCAN+rVV10's, and its conduction-band bottom 0.05 eV above r²SCAN+rVV10's, whose gap is 1.19 eV with the supercell's settings. These values leave out spin–orbit coupling, which narrows the ground state's gap by 0.69 eV. Unless it is said below, a deep level stays put while those edges move, so its depth changes by that edge's shift.", "The level (+3/−1) takes more than one electron at once, but there the charge +2 lies 0.01 eV higher by a hydrogen-like estimate, +1 lies 0.03 eV higher and 0 lies 0.08 eV higher by a hydrogen-like estimate, so near that a negative U isn't shown.", "At a charge of +3, it has 6 Se at 2.88 Å and 2 Bi at 3.42 Å. At a charge of −1, it has 2 Se at 2.74 to 2.97 Å and 2 Bi at 3.02 Å, and 2 Bi atoms have moved 1.9 Å off their sites.", "At a charge of +1 it or the atoms near it can rearrange, but the best such structure that was found misses being stable by 0.03 eV where it comes nearest: it has 5 Se at 2.76 to 3.06 Å and 1 Bi at 2.97 Å, and one Se atom has moved 0.9 Å away from it.", "These energies put the crystal 15 meV per atom above its competing phases of other formulas, which is within the functional's error, so it is taken as level with them, which narrows the chemical potentials' range or fixes them.", "The search stops at a charge of +3, though the defect has more electrons to lose. So a level may be missing, and the formation energy too high where the Fermi level is low.", "With the Fermi level less than 0.52 eV above the valence-band top its energy is below zero, so it would form until it had pushed the Fermi level back.", "The level (+3/−1) lies so near the conduction-band bottom that the charge −1 may not be stable. Only its likeliest places were calculated, so a lower one may have been missed. Only the nearest neighbours are listed, so longer bonds may be left out."], "on_the_method": {"known_error": "This sort of defect wasn't checked systematically, but donors' levels deeper than 0.1 eV were 0.4 eV from measured ones on average, and anion vacancies' 0.6 eV; formation energies were 0.5 eV off for Schottky and Frenkel pairs, nearly all in halides, and a like calculation of neutral oxygen vacancies was 0.8 eV off."}}, "run_times": {"this_property": ["Our DFT code, r²SCAN single point, 2 runs (9 atoms): 6 s (36 k-points) and 13 s (225 k-points) on 4 vCPUs (AMD EPYC).", "Our DFT code, r²SCAN single point with band energies, 2 runs (9 atoms, 36 k-points): 7 s (bands at 5 k-points) and 18 s (bands at 59 k-points) on 4 vCPUs (AMD EPYC).", "Our DFT code, HSE06 single point (9 atoms, 98 k-points): 47 s on 16 vCPUs (AMD EPYC).", "Our DFT code, r²SCAN single point with band energies (9 atoms, 98 k-points, bands at 4 k-points): 9 s on 4 vCPUs (AMD EPYC).", "Our DFT code, r²SCAN DFPT Γ-point phonons, permittivity and Born charges with their ground state (9 atoms, 144 k-points, further k-points of its own for the field's response): 55 s on 16 vCPUs (AMD EPYC).", "pydefect, finite-size charge corrections, 23 runs: 2 to 3 s each on 4 vCPUs (AMD EPYC), summing to 64 s.", "Its runs, timed or not, include those on the perfect crystal, and any on an element, but not those behind its hull of competing phases."]}}